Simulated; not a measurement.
{"formula": "Hf3FeZn2", "space_group": "Cmmm", "property": "orbital make-up of the electronic states", "method": {"name": "r²SCAN, with Löwdin's projections of the states", "program": "our DFT code", "known_error": "In our tests on 61 crystals, our DFT code and VASP agreed within 0.05 eV on a centre and 1 point on a share nine times in ten, but another choice of orbitals often changes a share by 10 to 60% of itself, and typically moves a centre by 0.1 eV, or by 0.3 for an early metal's d and 0.7 for a metal's p."}, "notes": ["Our DFT code projects the states on free atoms' orbitals, made orthogonal by Löwdin's method, and our own script averages over energy, so counts and shares are approximate.", "A shell's centre is the mean energy of the middle 80% of its filled states, over all its element's atoms, and its marks are the means around their 10% and 90% points. Its count includes its share of the bonds, so a formally empty shell has one too.", "In our tests against measurement (in arXiv:1505.05245 and arXiv:2007.11150), r²SCAN put the d states of Zn and Cd 1.6 to 3.2 eV too high.", "Energies are from the Fermi level, and states are counted down to −12 eV, or −17 for Hf 5d and Zn 3d. A shell may have gaps between its marks, so its centre is a mean and needn't be a level. Weight in a distant band can pull a mark far out, and the centre too.", "Densities of states are of both spins, and are converged to about 5%, except beside narrow peaks and in dips. Those at the Fermi level are averaged over about 0.1 eV, so beside a steep edge they take in its tail.", "The rest of the states lies in shells that aren't named, such as most elements' outer s, or in no orbital, as between the atoms. Most metals' empty p shells aren't projected on, so their neighbours' counts and shares take in part of that weight.", "These states are calculated without spin–orbit coupling, which would split Hf 5d.", "The remaining notes are on the crystal's structure and ground state.", "r²SCAN puts the magnetic metals Cr, Fe and Co too low in energy beside many of their compounds, so one that has been made can seem unstable, most of all where that element is among its competing phases.", "r²SCAN can give a metal moments that are too large, or that the real one lacks, and can choose the wrong order."], "values": {"filled_shells": {"Hf 5d": {"electrons_per_atom": 3.4, "centre_eV": -2.13, "lower_mark_eV": -5.1, "upper_mark_eV": -0.4}, "Fe 3d": {"electrons_per_atom": 6.9, "centre_eV": -1.86, "lower_mark_eV": -3.1, "upper_mark_eV": -0.8}, "Zn 3d": {"electrons_per_atom": 9.9, "centre_eV": -7.41, "lower_mark_eV": -7.6, "upper_mark_eV": -7.2}}, "states_at_the_fermi_level_per_eV_per_atom": 0.53, "mean_states_per_eV_per_atom_in_ranges_from_the_fermi_level": {"−1.5 to 0 eV": 0.87, "−0.3 to 0 eV": 0.55, "0 to 0.3 eV": 0.43, "0 to 1.5 eV": 0.59}, "shares_at_the_fermi_level_percent": {"Hf 5d": 69, "Fe 3d": 13, "Zn 3d": 1, "the rest": 17}, "states_at_the_fermi_level_per_eV_per_atom_of_its_element": {"Hf 5d": 0.74, "Fe 3d": 0.41, "Zn 3d": 0.017}}, "structure": {"cell": {"a": 4.602, "b": 13.776, "c": 6.501}, "sites": [["Hf", "4k", 0, 0, 0.2439], ["Hf", "8n", 0, 0.3293, 0.2392], ["Fe", "4i", 0, 0.1625, 0], ["Zn", "2b", 0.5, 0, 0], ["Zn", "2c", 0.5, 0, 0.5], ["Zn", "4j", 0, 0.1642, 0.5]], "relaxed_in": "r²SCAN", "starting_structure": "a calculated one from the Alexandria database"}, "ground_state": {"method": "r²SCAN", "program": "our DFT code", "energy_above_hull_meV_per_atom": 31, "magnetic_order": "ferrimagnetic"}, "notes_on_the_results": {"notes": ["Within 1.5 eV of the Fermi level the density of states, per eV and atom and averaged over about 0.1 eV, is highest (1.27) at −1.00 eV. It stays above half of that from −2.83 to −0.33 eV, which reaches beyond those 1.5 eV. Within 1.5 eV of the Fermi level it is lowest (0.40) at +0.25 eV."]}, "run_times": {"this_property": ["Our DFT code, r²SCAN single point with density of states (12 atoms, 384 k-points, 2,250-point k-mesh for the density of states, spin-polarised): 2.3 min on 16 vCPUs (AMD EPYC)."]}}